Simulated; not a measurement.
{"formula": "YScAl6", "space_group": "P-6m2", "property": "plasma frequency and Fermi velocity", "method": {"name": "r²SCAN", "program": "The DFT code and BoltzTraP2 26.3.1", "known_error": "In our tests on 28 metals, its plasma frequencies missed the measured ones by 13% in the median and were mostly too high, most of all in the magnets Fe and FeSn, at 1.7 and 2.6 times the measured."}, "notes": ["BoltzTraP2 interpolated the bands from 128 irreducible k-points. The sums over the Fermi surface are at 300 K, without spin–orbit coupling. The plasma frequency is Drude's, unscreened. All electrons are taken to have one mean free path λ, which isn't calculated. Correlations that make electrons heavier are left out."], "values": {"plasma_frequency_eV": 4.58, "rms_fermi_velocity_1e5_m_per_s": 6.28, "resistivity_times_mean_free_path_1e-16_ohm_m2": 15.7, "lowest_plasma_frequency_eV": 4.12, "highest_plasma_frequency_eV": 5.38, "resistivity_times_mean_free_path_along_best_axis_1e-16_ohm_m2": 11.8, "resistivity_times_mean_free_path_along_worst_axis_1e-16_ohm_m2": 18.8}, "structure": {"cell": {"a": 6.087, "c": 4.594}, "sites": [["Y", "1a", 0, 0, 0], ["Sc", "1d", "1/3", "2/3", 0.5], ["Al", "3j", 0.5132, 0.4868, 0], ["Al", "3k", 0.8146, 0.1854, 0.5]], "relaxed_in": "r²SCAN", "starting_structure": "a calculated one from the Open Quantum Materials Database"}, "ground_state": {"method": "r²SCAN", "program": "dft", "energy_above_hull_meV_per_atom": 47, "magnetic_order": "none"}, "notes_on_the_results": {"notes": ["The plasma frequency is 4.12 eV in the ab plane and 5.38 along c, with a root mean square of 4.58. On their own k-mesh, these sums have 0.37 states per eV and atom at the Fermi level.", "The resistivity times λ is 18.8 × 10⁻¹⁶ Ω m² in the ab plane and 11.8 along c, with a harmonic mean of 15.7."]}, "run_times": {"this_property": ["r²SCAN single point with band energies, 2 runs (8 atoms, 441 k-points): 12 s (bands at 60 k-points) and 13 s (bands at 128 k-points) on 4 vCPUs (AMD EPYC).", "r²SCAN single point with band energies (8 atoms, 441 k-points, bands at 320 k-points): 8 s on 16 vCPUs (AMD EPYC).", "BoltzTraP2, band interpolation and Boltzmann transport, 2 runs (8 atoms, 4 bands): 7 s (60 irreducible k-points) and 7 s (128 irreducible k-points) on 4 vCPUs (AMD EPYC).", "Together these used 4.7 vCPU-minutes."]}}